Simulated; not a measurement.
{"formula": "NaAsTeO5", "space_group": "P-1", "property": "spin–orbit splittings at the band edges", "method": {"name": "r²SCAN with spin–orbit coupling", "program": "dft", "known_error": "In our tests on 11 semiconductors with no atom heavier than tellurium, r²SCAN's split-off energies were typically 5% under the measured ones (in Carrier and Wei, arXiv:cond-mat/0403409), while its gaps are usually too narrow, and its spin splittings have had only one test against measurement (Sakano et al., arXiv:1205.3005)."}, "notes": ["The bands, and so the gap, were made self-consistent with spin–orbit coupling, with no atom moved.", "The crystal has an inversion, which with time reversal keeps every level twofold, so no band's spins are split.", "Coordinates of k are in the reciprocal axes of the conventional cell.", "The remaining notes are on the crystal's structure and ground state.", "The gap in r²SCAN is typically 20 to 30% too narrow, by our tests."], "structure": {"cell": {"a": 5.858, "b": 6.69, "c": 7.114, "alpha": 100.61, "beta": 108.24, "gamma": 111.82}, "sites": [["Na", "2i", 0.1716, 0.3708, 0.1419], ["As", "2i", 0.1764, 0.3618, 0.6823], ["Te", "2i", 0.3982, 0.957, 0.7562], ["O", "2i", 0.0305, 0.2049, 0.4191], ["O", "2i", 0.0479, 0.6562, 0.2206], ["O", "2i", 0.2617, 0.9158, 0.9666], ["O", "2i", 0.3909, 0.6295, 0.7033], ["O", "2i", 0.4053, 0.2788, 0.8139]], "relaxed_in": "r²SCAN", "starting_structure": "a guess, made by putting other elements into another crystal's structure, and relaxing or resizing it with learned potentials"}, "values": {"r²SCAN_gap_without_the_coupling_eV": 3.82, "r²SCAN_gap_with_the_coupling_eV": 3.78, "valence_top_at": "zone-boundary point k = (−0.5, 0.5, 0.5)", "conduction_bottom_at": "zone-boundary point k = (0.5, −0.5, 0)", "valence_spin_splitting_meV": 0, "valence_spin_splitting_coefficient_α_eV_Å": 0, "conduction_spin_splitting_meV": 0, "conduction_spin_splitting_coefficient_α_eV_Å": 0}, "ground_state": {"method": "r²SCAN", "program": "dft", "energy_above_hull_meV_per_atom": 0, "magnetic_order": "none"}, "notes_on_the_results": {"notes": ["Without the coupling, neither edge is a threefold level that lies clear of the other bands, so no split-off energy is given."]}, "run_times": {"this_property": ["r²SCAN+SOC single point with band energies (16 atoms, 48 k-points, with a search for the band edges over many further k-points): 11 s on 16 vCPUs (AMD EPYC)."]}}